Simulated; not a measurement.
{"formula": "C6H7ClIN", "space_group": "Pca2_1", "property": "orbital make-up of the electronic states", "method": {"name": "r²SCAN+rVV10, with Löwdin's projections of the states", "program": "our DFT code", "known_error": "In our tests on 61 crystals, our DFT code and VASP agreed within 0.05 eV on a centre and 1 point on a share nine times in ten, but another choice of orbitals often changes a share by 10 to 60% of itself, and typically moves a centre by 0.1 eV, or by 0.3 for an early metal's d and 0.7 for a metal's p."}, "notes": ["Our DFT code projects the states on free atoms' orbitals, made orthogonal by Löwdin's method, and our own script averages over energy, so counts and shares are approximate.", "A shell's centre is the mean energy of the middle 80% of its filled states, over all its element's atoms, and its marks are the means around their 10% and 90% points. Its count includes its share of the bonds, so a formally empty shell has one too.", "What a shell has below the lowest energy that is counted, as in the 2s bands of N, O and F, is left out, so its count can be short.", "Energies are from the valence-band top, and states are counted down to −12 eV. A shell may have gaps between its marks, so its centre is a mean and needn't be a level. Weight in a distant band can pull a mark far out, and the centre too.", "The shares of the highest filled and the lowest empty state are means over any states that are degenerate with them. Those within 0.3 eV can differ, since a flatter band nearby can outweigh that state.", "The rest of the states lies in shells that aren't named, such as most elements' outer s, or in no orbital, as between the atoms.", "These states are calculated without spin–orbit coupling, which would split I 5p.", "The remaining notes are on the crystal's structure and ground state.", "In a crystal of molecules, the gap in r²SCAN+rVV10 was typically 35 to 45% narrower than by G₀W₀ in our tests.", "With spin–orbit coupling a gap in r²SCAN+rVV10 is usually too narrow, so it needn't be nearer the real one than the gap without."], "structure": {"cell": {"a": 9.766, "b": 10.807, "c": 8.064}, "sites": [["C", "4a", 0.0065, 0.2266, 0], ["C", "4a", 0.0088, 0.1009, 0.0361], ["C", "4a", 0.1084, 0.2761, 0.9002], ["C", "4a", 0.1128, 0.0272, 0.9714], ["C", "4a", 0.2133, 0.2038, 0.8372], ["C", "4a", 0.2157, 0.078, 0.8732], ["H", "4a", 0.0095, 0.4288, 0.8024], ["H", "4a", 0.0706, 0.9387, 0.6134], ["H", "4a", 0.0753, 0.7154, 0.5476], ["H", "4a", 0.1116, 0.4604, 0.9693], ["H", "4a", 0.1817, 0.4364, 0.7851], ["H", "4a", 0.2028, 0.0204, 0.3245], ["H", "4a", 0.2076, 0.2442, 0.2598], ["N", "4a", 0.1022, 0.407, 0.861], ["I", "4a", 0.1176, 0.8374, 0.0288], ["Cl", "4a", 0.169, 0.5491, 0.1759]], "relaxed_in": "r²SCAN+rVV10", "starting_structure": "a measured one from the Crystallography Open Database"}, "values": {"filled_shells": {"C 2p": {"electrons_per_atom": 2.9, "centre_eV": -4.7, "lower_mark_eV": -9.6, "upper_mark_eV": -1.0}, "H 1s": {"electrons_per_atom": 0.6, "centre_eV": -6.33, "lower_mark_eV": -9.5, "upper_mark_eV": -3.1}, "N 2p": {"electrons_per_atom": 3.9, "centre_eV": -7.71, "lower_mark_eV": -9.3, "upper_mark_eV": -3.9}, "I 5p": {"electrons_per_atom": 4.9, "centre_eV": -1.11, "lower_mark_eV": -3.8, "upper_mark_eV": -0.1}, "Cl 3p": {"electrons_per_atom": 5.7, "centre_eV": -1.29, "lower_mark_eV": -2.1, "upper_mark_eV": -1.0}}, "shares_within_0.3_eV_of_the_valence_band_top_percent": {"I 5p": 59, "C 2p": 35, "Cl 3p": 5, "N 2p": 1, "H 1s": 1, "the rest": 1}, "shares_within_0.3_eV_of_the_conduction_band_bottom_percent": {"C 2p": 85, "I 5p": 2, "H 1s": 2, "the rest": 10}, "shares_of_the_highest_filled_state_percent": {"I 5p": 62, "C 2p": 33, "Cl 3p": 4, "N 2p": 1, "the rest": 1}, "shares_of_the_lowest_empty_state_percent": {"C 2p": 84, "I 5p": 2, "H 1s": 2, "the rest": 11}}, "ground_state": {"method": "r²SCAN+rVV10", "program": "our DFT code", "energy_above_hull_meV_per_atom": 182, "magnetic_order": "none"}, "run_times": {"this_property": ["Our DFT code, r²SCAN+rVV10 single point with density of states (64 atoms, 3×3×3 k-mesh, 210-point k-mesh for the density of states): 5.7 min on 16 vCPUs (Intel Xeon)."]}}